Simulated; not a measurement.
{"material": "Ru(0001) on BN(110) (zinc blende structure)", "family": "metal films on covalent crystals", "design": {"metal": "Ru(0001)", "substrate": "cBN(110)"}, "interface": "Ru(0001) on BN(110) (zinc blende structure)", "metal_structure": "hcp", "model": "A clean film on a clean face, at 0 K. It is strained to a common cell with at least six of its atoms to a layer, and never to a smaller one or a multiple of that, even where the two lattices match, so it usually meets the face at many different sites. The work of adhesion is the work to part them, or twice the metal's surface energy if that is less. The contact angle follows from it by the Young–Dupré equation.", "method": "r²SCAN+rVV10 with PAW at 450 eV, in the DFT code. The learned potential PET-MAD searched for the face's reconstruction and the film's placing, and DFT relaxed the lowest that it found, with the ceramic's lower half held and the film's outer layers rigid. There is no dipole correction. Each material's crystal and surface energy, and an insulator's band edges, were calculated once beforehand, and aren't among this design's timed runs.", "check_against_measurements": {"summary": "This method failed its check. The work of adhesion was compared with published wetting, mostly read at second hand. Nearly all is of liquid drops, whose works were divided by 0.78, the median ratio of the liquids' measured tensions to the calculated surface energies. On 27 pairs, changes were 0.65 J/m² off, where 0.45 was allowed and predicting none gives 0.61, and the values were 0.7 J/m² too high on average, perhaps because the measured faces were oxidised. Changes of metal on one crystal were 0.44 off, against 0.70, and changes of crystal 0.92, against 0.36. The angle was not scored, and the height and the barrier are unchecked. Only six of the listed crystals were compared, and no film of Sb, Bi or a compound.", "properties": {}}, "known_limit": "The work to part is the strained film's, while the metal's surface energy is the unstrained one. The contact angle, the cap on the work of adhesion and any interface energy therefore mix the two, and may be biased where the strain changes the film's area by over 5%, as it does in this cell. The size of that bias wasn't calculated.", "work_of_adhesion_J_per_m2": 2.02, "work_to_part_J_per_m2": 2.02, "work_to_part_before_sides_relax_J_per_m2": 3.15, "work_to_part_by_PET_MAD_J_per_m2": 1.18, "given_back_as_sides_relax_J_per_m2": {"film": 0.15, "ceramic": 0.97}, "contact_angle_degrees": 112, "metal_surface_energy_J_per_m2": 3.24, "ceramic_surface_energy_mean_of_both_faces_J_per_m2": 3.31, "first_layer_above_highest_ceramic_atom_angstrom": 1.98, "first_layer_to_nearest_ceramic_atom": {"Ru–B": {"least_angstrom": 2.17, "mean_angstrom": 2.43, "film_atoms": 11, "film_atoms_near_the_least": 7, "near_means_within_angstrom": 0.35}, "Ru–N": {"least_angstrom": 2.1, "mean_angstrom": 2.37, "film_atoms": 11, "film_atoms_near_the_least": 7, "near_means_within_angstrom": 0.35}}, "in_the_top_angstrom_of_a_cell_of_the_bare_face": "1 N and 1 B", "area_angstrom2": 64.4, "film_principal_strains": [-0.0041, -0.066], "angle_as_laid_between_film_shortest_in_plane_bond_and_face_shortest_repeat_degrees": 23.0, "k_mesh": [6, 2, 1], "electron_barrier_with_HSE06_edges_eV": 3.19, "ceramic_HSE06_gap_on_its_mesh_eV": 5.8, "barrier_range_over_the_middle_atoms_eV": 0.28, "barrier_definition": "The bulk's HSE06 conduction edge, lined up on the electrostatic potential at the slab's middle atoms, less the slab's r²SCAN+rVV10 Fermi level. The range is the span of those atoms' line-ups. That span is between single sites of a thin, relaxed slab, and isn't the mean's error. In 173 test designs the innermost atoms alone moved the mean by at most about 0.25 eV.", "bulk_HSE06_and_r2SCAN_edges_seconds_on_16_CPUs": 7, "structure_relaxed_by_PET_MAD": {"cell_angstrom": [[2.55, 3.607, 0.0], [-12.751, 7.213, 0.0], [0.0, 0.0, 27.156]], "elements": ["B", "B", "B", "B", "B", "B", "B", "N", "N", "N", "N", "N", "N", "N", "B", "B", "B", "B", "B", "B", "B", "N", "N", "N", "N", "N", "N", "N", "B", "B", "B", "B", "B", "B", "B", "N", "N", "N", "N", "N", "N", "N", "B", "B", "B", "B", "B", "B", "B", "N", "N", "N", "N", "N", "N", "N", "B", "B", "B", "B", "B", "B", "B", "N", "N", "N", "N", "N", "N", "N", "B", "B", "B", "B", "B", "B", "B", "N", "N", "N", "N", "N", "N", "N", "B", "B", "B", "B", "B", "B", "B", "N", "N", "N", "N", "N", "N", "N", "Ru", "Ru", "Ru", "Ru", "Ru", "Ru", "Ru", "Ru", "Ru", "Ru", "Ru", "Ru", "Ru", "Ru", "Ru", "Ru", "Ru", "Ru", "Ru", "Ru", "Ru", "Ru", "Ru", "Ru", "Ru", "Ru", "Ru", "Ru", "Ru", "Ru", "Ru", "Ru", "Ru", "Ru", "Ru", "Ru", "Ru", "Ru", "Ru", "Ru", "Ru", "Ru", "Ru", "Ru"], "positions_angstrom": [[-8.925, 8.829, 5.712], [-8.925, 5.222, 5.712], [-3.825, 5.222, 5.712], [-6.375, 5.222, 5.712], [-1.275, 5.222, 5.712], [-11.476, 8.829, 5.712], [-1.275, 1.615, 5.712], [-10.201, 8.166, 5.5], [-7.65, 8.166, 5.5], [-5.1, 4.559, 5.5], [-7.65, 4.559, 5.5], [-2.55, 4.559, 5.5], [0.0, 0.953, 5.5], [0.0, 4.559, 5.5], [-10.201, 7.201, 6.72], [-7.651, 7.201, 6.72], [-5.1, 3.594, 6.72], [-5.1, 7.201, 6.72], [-2.55, 3.594, 6.72], [-10.201, 10.807, 6.72], [0.0, 3.594, 6.72], [-8.926, 9.931, 6.745], [-8.926, 6.325, 6.745], [-3.825, 6.325, 6.745], [-6.375, 6.325, 6.745], [-3.825, 2.718, 6.745], [1.275, 2.718, 6.745], [-1.275, 2.718, 6.745], [-8.926, 9.006, 8.065], [-8.926, 5.4, 8.065], [-3.825, 5.4, 8.065], [-6.376, 5.4, 8.065], [-1.275, 5.4, 8.065], [-11.476, 9.006, 8.065], [-1.275, 1.793, 8.065], [-10.201, 8.108, 8.053], [-7.651, 8.108, 8.053], [-5.1, 4.502, 8.053], [-7.651, 4.502, 8.053], [-2.55, 4.502, 8.053], [0.0, 0.895, 8.053], [0.0, 4.502, 8.053], [-10.201, 7.213, 9.327], [-7.651, 7.213, 9.327], [-5.101, 3.607, 9.327], [-5.101, 7.213, 9.327], [-2.55, 3.607, 9.327], [0.0, 0.0, 9.327], [-0.0, 3.607, 9.327], [-8.926, 9.918, 9.327], [-8.926, 6.312, 9.327], [-3.826, 6.312, 9.327], [-6.376, 6.312, 9.327], [-3.826, 2.705, 9.327], [1.275, 2.705, 9.327], [-1.275, 2.705, 9.327], [-8.929, 9.015, 10.575], [-8.924, 5.394, 10.596], [-3.821, 5.409, 10.593], [-6.373, 5.404, 10.597], [-1.273, 5.408, 10.596], [-11.477, 9.018, 10.606], [-1.282, 1.8, 10.592], [-10.197, 8.114, 10.604], [-7.656, 8.109, 10.6], [-5.097, 4.511, 10.607], [-7.648, 4.5, 10.606], [-2.551, 4.511, 10.603], [-0.004, 0.91, 10.611], [-0.002, 4.502, 10.602], [-10.185, 7.192, 11.877], [-7.66, 7.174, 11.87], [-5.086, 3.604, 11.897], [-5.091, 7.196, 11.892], [-2.547, 3.602, 11.868], [-10.224, 10.839, 11.909], [-0.012, 3.584, 11.889], [-8.934, 9.97, 11.877], [-8.925, 6.291, 11.9], [-3.804, 6.328, 11.9], [-6.38, 6.323, 11.892], [-3.823, 2.72, 11.887], [1.28, 2.72, 11.904], [-1.294, 2.72, 11.876], [-8.93, 8.932, 12.919], [-8.919, 5.29, 13.106], [-3.808, 5.323, 13.048], [-6.381, 5.349, 13.1], [-1.243, 5.364, 13.113], [-11.474, 8.969, 13.132], [-1.324, 1.744, 13.068], [-10.178, 8.133, 13.094], [-7.691, 8.133, 13.064], [-5.079, 4.582, 13.097], [-7.623, 4.491, 13.127], [-2.54, 4.518, 13.145], [-0.023, 0.985, 13.115], [-0.022, 4.504, 13.099], [-2.452, 5.703, 15.195], [-0.086, 6.711, 14.833], [-4.595, 7.354, 15.165], [-2.229, 8.28, 15.183], [-6.619, 9.03, 15.329], [-4.297, 9.921, 15.222], [-8.638, 10.623, 15.339], [-6.325, 11.585, 14.808], [-10.693, 12.22, 15.171], [-10.959, 9.65, 15.282], [-13.032, 11.3, 15.214], [-3.034, 7.068, 17.288], [-0.709, 8.054, 17.304], [-5.117, 8.719, 17.344], [-2.8, 9.696, 17.299], [-7.184, 10.388, 17.383], [-7.45, 7.736, 17.396], [-9.281, 12.032, 17.366], [-9.492, 9.37, 17.377], [-11.387, 13.659, 17.267], [-11.606, 11.045, 17.315], [-0.932, 5.462, 17.297], [-2.412, 5.692, 19.528], [-0.094, 6.676, 19.528], [-4.499, 7.332, 19.528], [-2.18, 8.315, 19.528], [-6.585, 8.971, 19.528], [-4.267, 9.955, 19.528], [-8.672, 10.61, 19.528], [-6.354, 11.594, 19.528], [-10.758, 12.25, 19.528], [-10.99, 9.627, 19.528], [-13.077, 11.266, 19.528], [-3.03, 7.113, 21.656], [-0.712, 8.097, 21.656], [-5.117, 8.752, 21.656], [-2.799, 9.736, 21.656], [-7.204, 10.392, 21.656], [-7.436, 7.769, 21.656], [-9.29, 12.031, 21.656], [-9.522, 9.408, 21.656], [-11.377, 13.671, 21.656], [-11.609, 11.048, 21.656], [-0.944, 5.474, 21.656]]}, "structure_relaxed_by_DFT": {"cell_angstrom": [[2.55, 3.607, 0.0], [-12.751, 7.213, 0.0], [0.0, 0.0, 27.156]], "elements": ["B", "B", "B", "B", "B", "B", "B", "N", "N", "N", "N", "N", "N", "N", "B", "B", "B", "B", "B", "B", "B", "N", "N", "N", "N", "N", "N", "N", "B", "B", "B", "B", "B", "B", "B", "N", "N", "N", "N", "N", "N", "N", "B", "B", "B", "B", "B", "B", "B", "N", "N", "N", "N", "N", "N", "N", "B", "B", "B", "B", "B", "B", "B", "N", "N", "N", "N", "N", "N", "N", "B", "B", "B", "B", "B", "B", "B", "N", "N", "N", "N", "N", "N", "N", "B", "B", "B", "B", "B", "B", "B", "N", "N", "N", "N", "N", "N", "N", "Ru", "Ru", "Ru", "Ru", "Ru", "Ru", "Ru", "Ru", "Ru", "Ru", "Ru", "Ru", "Ru", "Ru", "Ru", "Ru", "Ru", "Ru", "Ru", "Ru", "Ru", "Ru", "Ru", "Ru", "Ru", "Ru", "Ru", "Ru", "Ru", "Ru", "Ru", "Ru", "Ru", "Ru", "Ru", "Ru", "Ru", "Ru", "Ru", "Ru", "Ru", "Ru", "Ru", "Ru"], "positions_angstrom": [[-8.925, 8.829, 5.712], [-8.925, 5.222, 5.712], [-3.825, 5.222, 5.712], [-6.375, 5.222, 5.712], [-1.275, 5.222, 5.712], [-11.476, 8.829, 5.712], [-1.275, 1.615, 5.712], [-10.201, 8.166, 5.5], [-7.65, 8.166, 5.5], [-5.1, 4.559, 5.5], [-7.65, 4.559, 5.5], [-2.55, 4.559, 5.5], [0.0, 0.953, 5.5], [0.0, 4.559, 5.5], [-10.201, 7.201, 6.72], [-7.651, 7.201, 6.72], [-5.1, 3.594, 6.72], [-5.1, 7.201, 6.72], [-2.55, 3.594, 6.72], [-10.201, 10.807, 6.72], [0.0, 3.594, 6.72], [-8.926, 9.931, 6.745], [-8.926, 6.325, 6.745], [-3.825, 6.325, 6.745], [-6.375, 6.325, 6.745], [-3.825, 2.718, 6.745], [1.275, 2.718, 6.745], [-1.275, 2.718, 6.745], [-8.926, 9.006, 8.065], [-8.926, 5.4, 8.065], [-3.825, 5.4, 8.065], [-6.376, 5.4, 8.065], [-1.275, 5.4, 8.065], [-11.476, 9.006, 8.065], [-1.275, 1.793, 8.065], [-10.201, 8.108, 8.053], [-7.651, 8.108, 8.053], [-5.1, 4.502, 8.053], [-7.651, 4.502, 8.053], [-2.55, 4.502, 8.053], [0.0, 0.895, 8.053], [0.0, 4.502, 8.053], [-10.201, 7.213, 9.327], [-7.651, 7.213, 9.327], [-5.101, 3.607, 9.327], [-5.101, 7.213, 9.327], [-2.55, 3.607, 9.327], [0.0, 0.0, 9.327], [0.0, 3.607, 9.327], [-8.926, 9.918, 9.327], [-8.926, 6.312, 9.327], [-3.826, 6.312, 9.327], [-6.376, 6.312, 9.327], [-3.826, 2.705, 9.327], [1.275, 2.705, 9.327], [-1.275, 2.705, 9.327], [-8.931, 9.008, 10.599], [-8.924, 5.398, 10.603], [-3.822, 5.409, 10.597], [-6.375, 5.405, 10.604], [-1.272, 5.407, 10.6], [-11.477, 9.011, 10.61], [-1.28, 1.795, 10.595], [-10.201, 8.108, 10.607], [-7.654, 8.111, 10.607], [-5.095, 4.511, 10.603], [-7.648, 4.503, 10.598], [-2.549, 4.511, 10.607], [-0.004, 0.903, 10.607], [-0.003, 4.504, 10.598], [-10.197, 7.185, 11.898], [-7.65, 7.183, 11.894], [-5.089, 3.607, 11.899], [-5.091, 7.193, 11.883], [-2.549, 3.599, 11.88], [-10.221, 10.814, 11.908], [-0.009, 3.582, 11.887], [-8.938, 9.94, 11.893], [-8.921, 6.301, 11.896], [-3.804, 6.329, 11.883], [-6.374, 6.322, 11.884], [-3.823, 2.722, 11.887], [1.273, 2.714, 11.892], [-1.293, 2.722, 11.879], [-8.935, 8.943, 13.031], [-8.902, 5.307, 13.086], [-3.818, 5.352, 13.05], [-6.372, 5.355, 13.105], [-1.251, 5.355, 13.086], [-11.484, 8.965, 13.117], [-1.312, 1.729, 13.043], [-10.207, 8.12, 13.108], [-7.665, 8.142, 13.099], [-5.075, 4.58, 13.085], [-7.618, 4.495, 13.098], [-2.545, 4.535, 13.156], [-0.029, 0.975, 13.092], [-0.024, 4.518, 13.084], [-2.466, 5.674, 15.084], [-0.115, 6.702, 14.983], [-4.6, 7.33, 15.092], [-2.255, 8.258, 15.171], [-6.619, 8.974, 15.26], [-4.297, 9.912, 15.181], [-8.657, 10.603, 15.191], [-6.34, 11.561, 14.966], [-10.703, 12.192, 15.137], [-10.992, 9.648, 15.231], [-13.032, 11.257, 15.164], [-3.038, 7.033, 17.243], [-0.709, 8.027, 17.238], [-5.132, 8.695, 17.274], [-2.81, 9.663, 17.266], [-7.201, 10.351, 17.29], [-7.448, 7.699, 17.348], [-9.269, 11.987, 17.3], [-9.503, 9.353, 17.284], [-11.393, 13.63, 17.245], [-11.604, 10.998, 17.28], [-0.951, 5.435, 17.228], [-2.418, 5.661, 19.444], [-0.099, 6.645, 19.444], [-4.504, 7.301, 19.444], [-2.186, 8.284, 19.444], [-6.591, 8.94, 19.444], [-4.272, 9.924, 19.444], [-8.678, 10.579, 19.444], [-6.359, 11.563, 19.444], [-10.764, 12.219, 19.444], [-10.996, 9.596, 19.444], [-13.083, 11.235, 19.444], [-3.036, 7.082, 21.572], [-0.718, 8.066, 21.572], [-5.123, 8.721, 21.572], [-2.804, 9.705, 21.572], [-7.209, 10.361, 21.572], [-7.441, 7.738, 21.572], [-9.296, 12.0, 21.572], [-9.528, 9.377, 21.572], [-11.382, 13.64, 21.572], [-11.614, 11.016, 21.572], [-0.949, 5.443, 21.572]]}, "run_times": ["search of a film's placings with PET-MAD (142 atoms): 74 s on 16 vCPUs (Intel Xeon).", "r²SCAN+rVV10 relaxation of a slab, 5 runs (44 to 142 atoms): 97 to 583 s each on 16 vCPUs (AMD EPYC, Intel Xeon).", "r²SCAN+rVV10 levels of a slab (142 atoms): 86 s on 16 vCPUs (Intel Xeon)."]}